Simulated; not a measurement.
{"formula": "LiSm2OsO6", "space_group": "P2_1/c", "property": "phonon spectrum", "method": {"name": "harmonic phonons by finite displacements in r²SCAN", "program": "Our DFT code for the forces and phonopy 4.13 for the interpolation, with our own scripts for the force constants and sums", "known_error": "In our tests of r²SCAN on magnetic insulators, mostly with a U, the highest optical frequency at Γ, without any longitudinal shift, was typically 1% from the measured one and at worst 35% (17 crystals), and the entropy, which lacks the spins' part, up to 22% too low (4)."}, "notes": ["The force constants are from frozen waves at 8 distinct wavevectors, on a superlattice that is at least 10 Å across.", "Its magnetic state has less symmetry than its space group, as has any distortion that comes with it, which can split modes, and where it makes two kinds of one named point, the softer is listed.", "The LO–TO splitting is from Born charges and ε∞ found by perturbation theory in our DFT code with PBEsol+U, on the crystal as relaxed in PBEsol+U, with a U of 2.5 eV on Os, so the longitudinal modes and the highest frequency are less sure than the rest.", "The sums over the modes are given whether or not the crystal survives to each temperature, and leave out anharmonicity, thermal expansion and the spins' part.", "The sums also lack the part of the 4f electrons that are held in the core.", "An instability between the calculated wavevectors could be missed, as could a weak one to a uniform strain.", "The Debye temperature is that of a Debye spectrum with the same mean frequency, and can lie far from the usual one, which rests on the sound waves.", "The dispersion's lines are in the reciprocal axes of the conventional cell, and run from Γ up to the wave that doubles the primitive cell. A point with * is interpolated, which is least sure for the lowest branches, and can make a real mode imaginary. At ζ = 0 the longitudinal modes have their shift for that direction. The moments make some equivalent directions unlike. Each line is only one of those, and its indices don't say which.", "Wavevectors q are in the reciprocal axes of the conventional cell.", "Our tests of these vibrations against measurement had no crystal with a partly filled 4f shell in the core.", "The values leave out spin–orbit coupling.", "The remaining notes are on the crystal's structure and ground state.", "Sm is calculated as trivalent, with its 4f electrons held in the core, so their moment and levels are left out. Its PAW file is pslibrary's, regenerated with an added f projector that was set by agreement with VASP.", "Sm's empty 4f level may really lie below the conduction band, and narrow the gap.", "A non-collinear magnetic order, of which none was calculated, may be lower.", "With spin–orbit coupling a gap in r²SCAN is usually too narrow, so it needn't be nearer the real one than the gap without.", "The ground state's values with spin–orbit coupling are our DFT code's without it, plus the changes that VASP finds in r²SCAN, since our DFT code can't add it with our PAW files that hold 4f electrons in the core.", "The magnetic orders were compared without spin–orbit coupling, which is strong on Os, and can change which is lowest.", "r²SCAN can choose the wrong magnetic order, or give one to a crystal that really has none."], "caution": "The crystal's structure or ground state is in some doubt; see the notes after the results.", "structure": {"cell": {"a": 5.367, "b": 5.762, "c": 9.295, "beta": 124.53}, "sites": [["Li", "2a", 0, 0, 0], ["Sm", "4e", 0.2301, 0.0739, 0.7487], ["Os", "2d", 0.5, 0, 0.5], ["O", "4e", 0.1505, 0.1835, 0.4499], ["O", "4e", 0.2669, 0.7097, 0.4442], ["O", "4e", 0.3598, 0.0347, 0.2552]], "relaxed_in": "r²SCAN", "starting_structure": "a calculated one from the Materials Project"}, "values": {"has_imaginary_modes": false, "highest_frequency_cm-1": 709, "optical_frequencies_at_gamma_cm-1": [73, 97, 101, 102, 108, 133, 135, 146, 146, 148, 154, 158, 166, 172, 183, 239, 248, 258, 262, 275, 278, 279, 296, 298, 303, 309, 313, 319, 333, 342, 344, 366, 374, 382, 391, 395, 396, 413, 415, 431, 438, 439, 449, 490, 494, 551, 558, 566, 569, 574, 579, 583, 588, 625, 636, 698, 709], "frequencies_at_zone_boundary_cm-1": {"q = (0, 0, 1/2)": [57, 57, 67, 67, 94, 94, 114, 114, 115, 115, 134, 134, 156, 157, 161, 162, 191, 191, 241, 242, 258, 258, 264, 264, 292, 293, 307, 307, 312, 312, 338, 339, 341, 343, 374, 375, 389, 390, 400, 400, 428, 428, 435, 436, 468, 469, 490, 490, 557, 557, 569, 569, 581, 581, 594, 594, 668, 668, 704, 704], "q = (1/2, 1/2, 1/2)": [63, 64, 88, 88, 90, 90, 103, 103, 106, 106, 148, 149, 149, 150, 153, 153, 173, 174, 216, 217, 256, 256, 264, 266, 293, 294, 294, 295, 313, 314, 340, 340, 364, 365, 382, 383, 383, 384, 402, 402, 418, 418, 428, 429, 462, 463, 482, 483, 562, 562, 575, 576, 592, 593, 631, 632, 632, 632, 694, 700], "q = (0, 1/2, 0)": [65, 65, 78, 78, 104, 104, 111, 111, 120, 120, 124, 124, 145, 145, 167, 167, 170, 171, 221, 222, 257, 257, 277, 277, 292, 293, 307, 307, 319, 319, 342, 342, 359, 360, 371, 372, 388, 388, 413, 414, 420, 421, 424, 424, 474, 474, 491, 491, 541, 541, 572, 572, 596, 597, 603, 603, 657, 657, 698, 698], "q = (0, 1/2, 1/2)": [65, 65, 77, 77, 85, 85, 106, 107, 113, 113, 148, 148, 152, 153, 163, 164, 174, 174, 217, 218, 258, 258, 278, 279, 284, 287, 306, 306, 331, 331, 334, 336, 358, 360, 372, 372, 396, 396, 416, 417, 417, 417, 424, 425, 473, 474, 505, 505, 529, 529, 545, 546, 597, 597, 608, 608, 666, 667, 699, 700], "q = (1/2, 0, 0)": [66, 78, 80, 86, 94, 99, 101, 102, 113, 113, 116, 134, 153, 155, 159, 162, 181, 181, 213, 217, 246, 258, 272, 297, 298, 302, 307, 307, 310, 319, 326, 333, 357, 366, 383, 385, 392, 400, 412, 415, 424, 426, 431, 431, 439, 464, 503, 511, 526, 538, 550, 565, 583, 597, 605, 618, 654, 663, 704, 706], "q = (1/2, 0, 1/2)": [71, 72, 74, 74, 90, 90, 106, 106, 114, 114, 137, 137, 151, 151, 163, 164, 176, 176, 218, 218, 259, 260, 280, 281, 286, 286, 306, 307, 322, 322, 339, 340, 354, 355, 381, 381, 395, 396, 408, 408, 424, 424, 432, 432, 460, 460, 481, 481, 540, 540, 586, 586, 591, 592, 606, 606, 652, 652, 703, 704], "q = (1/2, 1/2, 0)": [73, 73, 78, 78, 91, 91, 95, 96, 112, 112, 130, 130, 159, 159, 165, 166, 174, 175, 212, 213, 250, 250, 264, 265, 279, 279, 303, 304, 327, 328, 337, 337, 360, 361, 384, 385, 392, 393, 397, 397, 418, 418, 438, 438, 461, 462, 478, 478, 554, 554, 579, 579, 603, 603, 618, 618, 639, 639, 699, 699]}, "dispersion_cm-1": {"(ζ, 0, 0)": {"ζ = 0": [0, 0, 0, 73, 97, 101, 102, 108, 133, 135, 146, 147, 148, 158, 163, 166, 183, 187, 239, 248, 258, 262, 275, 278, 279, 297, 298, 303, 313, 319, 333, 341, 343, 354, 366, 374, 382, 391, 395, 408, 413, 431, 438, 439, 449, 490, 491, 495, 555, 558, 569, 572, 574, 583, 588, 625, 636, 658, 698, 709], "ζ = 1/4*": [52, 60, 72, 86, 89, 90, 101, 110, 118, 120, 125, 143, 151, 160, 161, 167, 174, 182, 225, 229, 255, 259, 267, 288, 289, 293, 306, 308, 316, 322, 337, 339, 347, 355, 378, 380, 383, 397, 400, 412, 414, 428, 435, 438, 447, 485, 486, 495, 537, 553, 568, 580, 580, 592, 594, 602, 652, 663, 700, 707], "ζ = 1/2": [66, 78, 80, 86, 94, 99, 101, 102, 113, 113, 116, 134, 153, 155, 159, 162, 181, 181, 213, 217, 246, 258, 272, 297, 298, 302, 307, 307, 310, 319, 326, 333, 357, 366, 383, 385, 392, 400, 412, 415, 424, 426, 431, 431, 439, 464, 503, 511, 526, 538, 550, 565, 583, 597, 605, 618, 654, 663, 704, 706]}, "(0, ζ, 0)": {"ζ = 0": [0, 0, 0, 74, 97, 101, 102, 108, 133, 135, 146, 146, 149, 154, 161, 166, 172, 193, 239, 248, 262, 272, 275, 278, 289, 296, 300, 303, 309, 313, 319, 340, 343, 351, 370, 374, 381, 391, 396, 411, 413, 415, 438, 439, 449, 490, 494, 500, 551, 566, 569, 574, 579, 583, 588, 617, 636, 657, 698, 709], "ζ = 1/4*": [38, 47, 62, 74, 92, 103, 108, 108, 124, 128, 131, 147, 148, 152, 162, 164, 171, 184, 230, 233, 257, 266, 279, 280, 287, 295, 301, 306, 314, 317, 329, 347, 349, 355, 368, 378, 381, 390, 406, 409, 417, 417, 432, 433, 458, 488, 491, 498, 549, 553, 562, 576, 578, 591, 603, 615, 644, 657, 696, 706], "ζ = 1/2": [65, 65, 78, 78, 104, 104, 111, 111, 120, 120, 124, 124, 145, 145, 167, 167, 170, 171, 221, 222, 257, 257, 277, 277, 292, 293, 307, 307, 319, 319, 342, 342, 359, 360, 371, 372, 388, 388, 413, 414, 420, 421, 424, 424, 474, 474, 491, 491, 541, 541, 572, 572, 596, 597, 603, 603, 657, 657, 698, 698]}, "(0, 0, ζ)": {"ζ = 0": [0, 0, 0, 73, 97, 102, 102, 108, 133, 135, 146, 148, 149, 158, 158, 166, 183, 190, 239, 248, 258, 263, 275, 278, 279, 297, 298, 303, 312, 313, 333, 338, 342, 348, 366, 374, 390, 391, 395, 406, 413, 431, 438, 439, 449, 474, 490, 498, 554, 558, 569, 569, 574, 583, 588, 625, 636, 668, 698, 709], "ζ = 1/4*": [31, 36, 53, 72, 91, 101, 101, 114, 127, 128, 132, 148, 152, 155, 160, 164, 186, 191, 240, 246, 259, 261, 263, 271, 288, 298, 301, 307, 309, 314, 335, 338, 342, 345, 370, 375, 389, 390, 396, 404, 419, 431, 436, 438, 456, 474, 490, 495, 555, 558, 568, 572, 573, 585, 587, 609, 654, 669, 700, 708], "ζ = 1/2": [57, 57, 67, 67, 94, 94, 114, 114, 115, 115, 134, 134, 156, 157, 161, 162, 191, 191, 241, 242, 258, 258, 264, 264, 292, 293, 307, 307, 312, 312, 338, 339, 341, 343, 374, 375, 389, 390, 400, 400, 428, 428, 435, 436, 468, 469, 490, 490, 557, 557, 569, 569, 581, 581, 594, 594, 668, 668, 704, 704]}}, "density_of_states": {"bin_width_cm-1": 40, "percent_of_modes": [0, 5, 11, 8, 6, 3, 6, 9, 7, 8, 10, 3, 3, 4, 7, 3, 3, 3]}, "mean_frequency_cm-1": 336, "mean_frequency_by_element_cm-1": {"Li": 339, "Sm": 133, "Os": 194, "O": 428}, "debye_temperature_of_the_mean_frequency_K": 646, "widest_gap_cm-1": 19, "branch_groups": [{"branches": 18, "range_cm-1": [0, 193], "kinetic_energy_percent": {"Sm": 61, "Os": 27, "O": 11}}, {"branches": 30, "range_cm-1": [210, 511], "kinetic_energy_percent": {"O": 76, "Li": 19}}, {"branches": 10, "range_cm-1": [526, 675], "kinetic_energy_percent": {"O": 93}}, {"branches": 2, "range_cm-1": [694, 709], "kinetic_energy_percent": {"O": 99}}], "zero_point_energy_meV_per_atom": 62.6, "vibrational_free_energy_meV_per_atom": {"50 K": 62, "100 K": 61, "200 K": 51, "298 K": 33, "600 K": -58, "1000 K": -234}, "vibrational_entropy_J_per_K_mol_atoms": {"50 K": 1.6, "100 K": 5.5, "200 K": 13.7, "298 K": 20.7, "600 K": 35.9, "1000 K": 48.1}, "isochoric_heat_capacity_J_per_K_mol_atoms": {"50 K": 3.4, "100 K": 8.2, "200 K": 15.7, "298 K": 19.6, "600 K": 23.3, "1000 K": 24.3}, "isochoric_specific_heat_at_298_K_J_per_g_K": 0.329, "mean_on_site_force_constant_N_per_m": {"Li": 50, "Sm": 207, "Os": 660, "O": 195}, "rms_displacement_along_one_axis_at_298_K_Å": {"Li": 0.122, "Sm": 0.072, "Os": 0.058, "O": 0.081}, "rms_displacement_along_one_axis_at_0_K_Å": {"Li": 0.089, "Sm": 0.032, "Os": 0.026, "O": 0.055}, "rms_displacement_by_axis_at_298_K_Å": {"Li": {"a": 0.123, "b": 0.135, "c": 0.108}, "Sm": {"a": 0.076, "b": 0.068, "c": 0.072}, "Os": {"a": 0.059, "b": 0.059, "c": 0.058}, "O": {"a": 0.082, "b": 0.079, "c": 0.08}}}, "ground_state": {"method": "r²SCAN", "program": "our DFT code", "energy_above_hull_meV_per_atom": 0, "magnetic_order_without_4f_moments": "antiferromagnetic"}, "notes_on_the_results": {"notes": ["The optical frequencies at Γ are without the shift of the longitudinal modes, which takes none above the highest.", "The zone's boundary is listed only where a wave doubles the cell. The softest mode there has 53% of its kinetic energy on Sm, 33% on Os and 14% on O, and moves the atoms mostly along a.", "The forces are those of its calculated antiferromagnetic order at 0 K.", "The remaining notes are on the crystal's structure and ground state.", "The ground state's band edges weren't searched for again with spin–orbit coupling, so its gap with that may be too wide.", "Without a U, the gap in r²SCAN of a compound with moments on an open d shell can be several times too narrow."]}, "run_times": {"this_property": ["Our DFT code, r²SCAN single point, 289 runs (spin-polarised): from 46 s (40 atoms, 4×4×4 k-mesh) to 3.2 min (80 atoms, 32 k-points) on 16 vCPUs, summing to 8.6 h.", "Our DFT code, PBEsol+U single point, 2 runs (40 atoms, spin-polarised): 21 s (24 k-points) and 48 s (90 k-points) on 16 vCPUs (AMD EPYC).", "Our DFT code, PBEsol+U relaxation (40 atoms, 24 k-points, spin-polarised, 7 steps): 67 s on 16 vCPUs (AMD EPYC).", "Our DFT code, PBEsol+U single point with band energies, 2 runs (40 atoms, 90 k-points, spin-polarised): 40 s (bands at 7 k-points) and 68 s (bands at 69 k-points) on 16 vCPUs (AMD EPYC).", "Our DFT code, PBEsol+U DFPT permittivity and Born charges with their ground state (40 atoms, 48 k-points, 4×4×4 k-mesh for the field's response in a reduced basis, spin-polarised): 11 min on 32 vCPUs (AMD EPYC).", "phonopy, phonon spectrum and thermal properties from given force constants (20 atoms): 24 s on 4 vCPUs (Intel Xeon).", "phonopy, phonon density of states from given force constants (20 atoms): 10 s on 4 vCPUs (Intel Xeon).", "phonopy, phonon dispersion from given force constants (20 atoms): 2 s on 4 vCPUs (Intel Xeon).", "Together these used 145 vCPU-hours."]}}